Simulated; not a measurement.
{"formula": "CrNbI6", "space_group": "Cm", "property": "band gap", "method": {"name": "HSE06, without phonons or spin–orbit coupling", "program": "dft", "known_error": "In our tests on 44 magnetic insulators of 3d metals, HSE06 missed the measured gap, mostly an edge of absorption, by 0.7 eV on average, and was usually too wide."}, "notes": ["Whether the gap is direct is judged in the zone of the magnetic cell, which is twice as large as the crystal's primitive cell and folds its bands.", "Spin–orbit coupling, which is left out, may narrow this gap.", "In our tests on 207 iodides, it took 0.2 eV off the gap in the median, and up to 0.5.", "HSE06 can hold up moments and open a false gap in a compound that is really a metal, as many with one d electron or a mixed valence are.", "An atomic sphere holds only a third to three quarters of a 4d or 5d ion's spin.", "The remaining notes are on the crystal's structure and ground state.", "r²SCAN+U+rVV10 can choose the wrong magnetic order, or give one to a crystal that really has none."], "caution": "Some of these results are doubtful; see the notes after them.", "structure": {"cell": {"a": 7.105, "b": 12.298, "c": 6.659, "beta": 90.99}, "sites": [["Cr", "2a", 0, 0, 0], ["Nb", "2a", 0.0093, 0, 0.4729], ["I", "2a", 0.3194, 0, 0.7287], ["I", "2a", 0.6777, 0, 0.2392], ["I", "4b", 0.1641, 0.1618, 0.2264], ["I", "4b", 0.3496, 0.3445, 0.7386]], "relaxed_in": "r²SCAN+U+rVV10 (U = 1 eV on Cr)", "starting_structure": "a calculated one, made by putting other elements into a structure from the Materials Project or the Crystallography Open Database and relaxing it with the learned potential PET-OMat"}, "values": {"band_gap_eV": 0.78, "gap_type": "indirect", "least_direct_gap_eV": 0.84, "band_gap_with_spin_orbit_eV": null, "sizes_of_the_largest_moments_within_atomic_spheres_μB": {"Cr": 3.24, "Nb": 1.26}}, "ground_state": {"method": "r²SCAN+U+rVV10", "program": "dft", "energy_above_hull_meV_per_atom": 58, "band_gap_eV": 0.24, "band_gap_with_spin_orbit_eV": 0.23, "magnetic_order": "antiferromagnetic"}, "notes_on_the_results": {"notes": ["HSE06's state is the lower of two that were found with the d or f orbitals filled differently, by 3 meV per atom.", "HSE06 with spin–orbit coupling isn't set up here for magnets. The change that the coupling makes in r²SCAN+U+rVV10 would leave a gap of 0.76 eV, but what it does to this partly filled shell there needn't hold in HSE06.", "The remaining notes are on the crystal's structure and ground state.", "The crystal's relaxation began in space group P-31m with 8 atoms in the primitive cell, and didn't keep that symmetry.", "Against the structure on which the magnetic orders were first compared, the lowest one's relaxation strains the crystal by up to 1.0% and shifts atoms by up to 0.11 Å."]}, "run_times": {"this_property": ["HSE06 single point with band energies, 3 runs (16 atoms, 18 k-points, spin-polarised): from 2.1 min (bands at 8 k-points) to 3.3 min (bands at 7 k-points) on 32 vCPUs (Intel Xeon), summing to 7.7 min.", "PBEsol+U single point, 6 runs (16 atoms, 6 k-points, spin-polarised): 34 to 66 s each on 4 vCPUs (Intel Xeon), summing to 5.0 min.", "PBEsol+U search for the lowest filling of the orbitals (16 atoms, 6 k-points, spin-polarised, light settings): 3.3 min on 4 vCPUs (Intel Xeon).", "Together these used 4.6 vCPU-hours."]}}